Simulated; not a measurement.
{"formula": "CoSe", "space_group": "Pmmn", "property": "magnetic ground state among collinear orders", "method": {"name": "r²SCAN+rVV10", "program": "dft", "known_error": "On metals of V to Ni other than oxides and halides in our tests, it told rightly whether a magnet has a net moment or is an antiferromagnet in 82 of 96, made strong magnets' net moments 14% too large on average, and gave moments to 13 of 22 that have no magnetic order. Its competing phases and elements may have used any of our builds. Put on one zero, their energies agreed within 0.13 meV per atom in nine of ten, but about one magnetic run in fifty ended in another state."}, "notes": ["The moments are spins alone, and a site's is that within a sphere whose radius is about 0.4 of its atom's shortest bond.", "Plain r²SCAN's moments in the antiferromagnetic metals that we tested were about right where the measured ones are large, but 1 to 2 μB too high where those are about 2 μB or less. Plain r²SCAN also gives moments, small or large, to many metals that have no magnetic order.", "Without a U, r²SCAN+rVV10 can turn an insulating sulfide or selenide with moments into a metal, as r²SCAN did GaV₄S₈ in our tests, though most such metals had no gap in HSE06 either.", "r²SCAN puts the magnetic metals Cr, Fe and Co too low in energy beside many of their compounds, so this crystal's energy above the hull may be too high."], "caution": "Some of these results are doubtful; see the notes after them.", "structure": {"origin_choice": 2, "cell": {"a": 3.663, "b": 3.839, "c": 5.425}, "sites": [["Co", "2a", 0.25, 0.25, 0.0166], ["Se", "2b", 0.25, 0.75, 0.2646]], "relaxed_in": "r²SCAN+rVV10", "starting_structure": "a calculated one from the Alexandria database"}, "values": {"magnetic_order": "antiferromagnetic", "kind_of_order_is_decided_in_this_method": true, "net_moment_μB_per_formula_unit": 0.0, "site_moments_μB": {"Co": [1.82, -1.82]}, "list_of_orders": [{"order": "the ground state's order (spins opposed in half of the Co–Co pairs at 2.66 Å, all at 3.84 Å and all at 5.42 Å)", "energy_meV_per_magnetic_atom": -134}, {"order": "spins opposed in half of the Co–Co pairs at 2.66 Å, none at 3.84 Å and none at 5.42 Å", "energy_meV_per_magnetic_atom": -49}, {"order": "spins opposed in all of the Co–Co pairs at 2.66 Å, none at 3.84 Å and none at 5.42 Å", "energy_meV_per_magnetic_atom": -33}, {"order": "spins opposed in all of the Co–Co pairs at 2.66 Å, none at 3.84 Å and all at 5.42 Å", "energy_meV_per_magnetic_atom": -31}, {"order": "parallel spins", "energy_meV_per_magnetic_atom": 0}]}, "ground_state": {"method": "r²SCAN+rVV10", "program": "dft", "energy_above_hull_meV_per_atom": 101}, "notes_on_the_results": {"notes": ["By their coarse meshes of k-points, the list's energies can be several meV off.", "The crystal's relaxation began in space group P2_1/m with 4 atoms in the primitive cell, and ended within 0.03 Å of the higher symmetry of space group Pmmn.", "Another structure of this formula, one built by analogy with a form of MnSe, in space group F-43m, lies 69 meV per atom below the crystal.", "Another structure of this formula, one from the Materials Project in space group P6_3/mmc, lies 35 meV per atom below the crystal.", "Spins are opposed in half of the Co–Co pairs at 2.66 Å and in all at 3.66 Å. The spins form alternating (111) layers, 2.4 Å apart.", "This is the lowest state found from 27 collinear starts. The list's distances and energies, per Co, are from rougher runs with fewer k-points, on one structure close to the final one. With the two compared states relaxed and with the full k-points, this state lies 64 meV per Co below parallel spins. The list leaves out further states, from +30 up.", "In its magnetic order, a distortion strains the crystal by up to 1.0%, which is averaged out in the structure that is given."]}}